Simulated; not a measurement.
{"formula": "Ba3Rh2In2", "space_group": "Pbcm", "property": "Bader charges", "method": {"name": "r²SCAN, with Bader's analysis of the density", "program": "our DFT code", "known_error": "In our tests on over 100 crystals, our DFT code's and VASP's mean charges of an element differed by 0.01 e in the median, and by about 0.3 e at most, in perchlorates, where our DFT code's match a calculation with all the electrons."}, "notes": ["Sites are numbered by element in the order of the structure's list, and are given only where an element's atoms differ by 0.05 e or more.", "A Bader charge is not an oxidation state: in a salt it's usually smaller, and in an alloy it also counts how the atoms share the space.", "Our own script averages the atoms' charges, and gives any maximum of the density on a bond between two like atoms of a non-metal or metalloid to those atoms.", "Electrons between the atoms, as in an electride, count as an atom's unless the density has a maximum there."], "values": {"mean_charges_e": {"Ba": 1.08, "Rh": -1.18, "In": -0.44}, "charges_of_unlike_sites_e": {"In1": -0.2, "In2": -0.69}, "mean_basin_volumes_Å3": {"Ba": 29.8, "Rh": 28.8, "In": 32.9}}, "structure": {"cell": {"a": 6.493, "b": 8.939, "c": 14.652}, "sites": [["Ba", "4d", 0.1417, 0.2458, 0.25], ["Ba", "8e", 0.3405, 0.5953, 0.5896], ["Rh", "8e", 0.1274, 0.531, 0.0882], ["In", "4c", 0.1126, 0.25, 0], ["In", "4d", 0.3268, 0.5957, 0.25]], "relaxed_in": "r²SCAN", "starting_structure": "a calculated one from the Alexandria database"}, "ground_state": {"method": "r²SCAN", "program": "our DFT code", "energy_above_hull_meV_per_atom": 10, "magnetic_order": "none"}, "run_times": {"this_property": ["Our DFT code, r²SCAN single point with Bader charges (28 atoms, 120 k-points): 60 s on 16 vCPUs (Intel Xeon)."]}}